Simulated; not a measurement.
{"formula": "Y5Mg3", "space_group": "P4/mmm", "property": "relaxed structure and formation energy", "method": {"name": "r²SCAN", "program": "dft", "known_error": "On alloys and other crystals with few anions or none in our tests, it missed measured formation enthalpies by 0.05 eV per atom and volumes by 1.5% on average. Its competing phases and elements may have used any of our builds. Put on one zero, their energies agreed within 0.13 meV per atom in nine of ten, but about one magnetic run in fifty ended in another state."}, "notes": ["A learned potential took the relaxation's first steps, and DFT finished it. No distortion of lower symmetry was looked for, except any that an order of spins or orbitals brings, so the crystal may be unstable against one.", "The hull is built from a list of measured and predicted phases of these elements, in the same method. Most of those were relaxed by a learned potential and then loosely by DFT, which in a few left the potential's cell as it was.", "In our tests the cohesive energies of 22 transition metals missed by 0.4 eV per atom on average, and a compound carries its elements' errors in proportion.", "The states at the Fermi level are averaged over about 0.1 eV.", "A label such as Y1 counts that element's sites, in the structure's order.", "The formation energy is relative to hcp Y (ferromagnetic in r²SCAN, unlike the real metal; the moments lower that metal by about 40 meV per Y atom) and hcp Mg.", "Our list of phases has no other structure of this formula, so none was compared.", "r²SCAN can give a metal moments that are too large, or that the real one lacks, and can choose the wrong order."], "caution": "Some of these results are doubtful; see the notes after them.", "structure": {"cell": {"a": 3.776, "c": 16.499}, "sites": [["Y", "1a", 0, 0, 0], ["Y", "2g", 0, 0, 0.2373], ["Y", "2h", 0.5, 0.5, 0.3816], ["Mg", "1b", 0, 0, 0.5], ["Mg", "2h", 0.5, 0.5, 0.1171]], "relaxed_in": "r²SCAN", "before_relaxation": {"source": "a calculated one from the Alexandria database", "space_group": "P4/mmm", "cell": {"a": 3.743, "c": 16.462}, "sites": [["Y", "1a", 0, 0, 0], ["Y", "2g", 0, 0, 0.2356], ["Y", "2h", 0.5, 0.5, 0.3829], ["Mg", "1b", 0, 0, 0.5], ["Mg", "2h", 0.5, 0.5, 0.117]]}}, "values": {"formation_energy_eV_per_atom": -0.075, "energy_above_hull_meV_per_atom": 9, "cohesive_energy_eV_per_atom": 3.29, "band_gap_eV": 0.0, "states_at_fermi_level_per_eV_per_atom": 0.87, "unenhanced_sommerfeld_coefficient_mJ_per_K2_per_mol_of_atoms": 2.04, "density_g_per_cm3": 3.65, "volume_Å3_per_atom": 29.4, "magnetic_order": "antiferromagnetic", "kind_of_order_is_decided_in_this_method": false, "net_moment_μB_per_formula_unit": 0.0, "dimensions_of_bonding": 3, "is_polar": false, "nearest_neighbours_Å": {"Y–Mg": 3.3}, "neighbours": {"Y1": "8 Mg at 3.30 Å and 4 Y at 3.78 Å", "Y2": "4 Mg at 3.33 Å and 8 Y (4 at 3.58 and 4 at 3.78 Å)", "Y3": "4 Mg at 3.31 Å and 8 Y (4 at 3.58 and 4 at 3.78 Å)", "Mg1": "8 Y at 3.31 Å", "Mg2": "8 Y (4 at 3.30 and 4 at 3.33 Å)"}, "shortest_distances_of_other_pairs_Å": {"Mg–Mg": 3.78}, "lowest_mixture_of_other_formulas": [{"formula": "YMg", "space_group": "Pm-3m", "share_of_atoms": 0.75, "formation_energy_eV_per_atom": -0.112, "structure_is_from": "the Materials Project"}, {"formula": "Y", "share_of_atoms": 0.25}], "energy_above_that_mixture_meV_per_atom": 9}, "notes_on_the_results": {"notes": ["The relaxed crystal is itself among the listed phases, one from Alexandria.", "The magnetic order is undecided, since the lowest states are too close to rank with confidence."]}, "run_times": {"relaxation_and_ground_state": ["The learned potential PET-MAD, first guess at the structure, which DFT may not use (8 atoms): 12 s on 4 vCPUs (AMD EPYC).", "r²SCAN single point, 9 runs (8 atoms): from 8 s (256 k-points, light settings) to 42 s (256 k-points, spin-polarised, light settings) on 4 vCPUs (AMD EPYC), summing to 4.3 min.", "r²SCAN single point, 15 runs (spin-polarised): from 9 s to 47 s (both of those: 16 atoms, 128 k-points, light settings) on 16 vCPUs, summing to 5.9 min.", "r²SCAN relaxation, 2 runs (196 k-points, spin-polarised): 10 s (8 atoms, 4 steps) and 44 s (16 atoms, 5 steps) on 16 vCPUs (AMD EPYC).", "r²SCAN single point with band energies (16 atoms, 196 k-points, bands at 90 k-points, spin-polarised): 35 s on 16 vCPUs (AMD EPYC).", "Together these used 2.3 vCPU-hours."]}}